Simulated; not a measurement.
{"fragment": "NH2NH", "formula": "H3N2", "covered_by": "(EtCp)*, 3 in the cell, or 1.9 a nm²", "abbreviations": {"EtCp": "ethylcyclopentadienyl, C7H9"}, "face": "Ir(111)", "about": "Part of a network of reactions for the thermal atomic layer deposition of Ir on itself. The slab was cut from the crystal at rev-vdW-DF2's lattice (a = 3.859 Å), and is 11.1 Å thick, with its lowest 67% of atoms held. In rev-vdW-DF2's tests of this slab with Cl, CO and an adatom, a finer k-mesh than the energies' moved an energy of adsorption by up to 0.02 eV (1.0%), a wider cell (where the site was the same) by 0.05 eV (2.3%), and more held layers by 0.06 eV (2.9%), where the percentages are of those energies' mean size.", "method": "Plane-wave PAW DFT in our DFT code. rev-vdW-DF2 made the structures and vibrations, from starts that learned potentials proposed, and r²SCAN+rVV10, optB88-vdW and RPBE are single points on those structures. optB88-vdW is close kin to rev-vdW-DF2, so their agreement shows little. RPBE has no dispersion, so it binds large fragments too weakly, to the slab and to each other. A star marks what is adsorbed. Energies are electronic, with no zero-point energy unless they say so. PET-MAD ran with D3 dispersion. The slab is Ir150, with its lowest 100 atoms held, in a cell of 1.61 nm² by 30 Å, with a dipole correction. Its k-mesh is 2×2 shifted for structures and 3×3 shifted for energies, which are extrapolated from a Gaussian smearing of 0.2 eV. Each energy had a search for lower electronic states. rev-vdW-DF2's also tested for a magnet, and the other methods have spin only where it found one. In a bond or a structure the slab's atoms are marked (s) and the layer's (l), and z is from the slab's highest atom under the layer alone. Atoms count as bonded within 1.22 times the sum of their covalent radii plus 0.1 Å, and hollows of different stacking aren't told apart. Wavenumbers are with the slab held still, so by the reduced mass the stretch of a bond to one of its atoms is too low, by up to about half where that atom is much the lighter. The layer is held still too, so the stretch of a heavy atom's bond to one of its light atoms can be several times too low. The layer's copies are spectators, and whatever the equation names is added to them. Every structure has that same count, which stay whole on the slab but are arranged anew, and its energy is taken against the layer alone, as its own search arranged it, which needn't be the lowest way. What is added can squeeze the spectators into the rest of a small cell, which can cost more than on a wide face at this coverage. Only a metal atom that is added, bare or in a complex, may bond to spectators, and not if one of its ligands is their like. Any other bond to one counts as another species, and so as another step. Whether such a layer would form, or last at a process's temperature, isn't tested here.", "the_layer_alone_in_rev-vdW-DF2": {"copies_by_their_bonds": {"C to 1 Ir (×5)": 3}}, "known_errors": ["Against 9 binding energies of H, O and small molecules on Ru, Rh and Ir, derived from measurements, the mean absolute error was 0.33 eV (29% of the mean size) in rev-vdW-DF2, 0.49 (43%) in r²SCAN+rVV10, 0.33 (29%) in optB88-vdW and 0.29 (25%) in RPBE. In rev-vdW-DF2, all of them were too strong. RPBE's error is mostly that of NH₃ and two alkanes, which it binds too weakly or not at all. In rev-vdW-DF2, 7 differences between them of over 0.2 eV (0.61 on average) were 25% off, and 100% had the right sign. So rev-vdW-DF2 missed our pass mark (0.2 eV and 25%, with differences under 50% off and 85% right in sign). Trends between faces are barely tested. No measured case had a halogen, a precursor or a large ligand, or was on Mo or a compound.", "That check is of clean faces. Among spectators only two values were checked, water's binding among O on Ru and CO's barrier to burning among O on Rh (with 0.44 of a layer, against the measured 0.5), and the mean absolute error was 0.18 eV (20% of the mean size) in rev-vdW-DF2, 0.33 (37%) in r²SCAN+rVV10, 0.18 (21%) in optB88-vdW and 0.27 (30%) in RPBE. These are too few for a pass.", "A lower arrangement may exist. A fragment that is no step's reactant has seldom had such a start.", "Of 161 random states and tops on covered faces, a search twice as long from another seed found one lower by over 0.1 eV for 29 (18%), by 1.12 eV at most, and only a higher one for 25. It found one for 1 of the 2 that had none.", "In 14 random cases with no spin in the narrower cells, VASP's r²SCAN+rVV10 gave the saddles' heights over their two ends within 0.008 eV of this program's on average (1.0% of their mean size), and 0.04 eV at worst."], "search": "The learned potential PET-MAD relaxed 73 starts, and then 48 changes to the lowest. Another learned potential relaxed the lowest again. DFT relaxed 4 of the proposed structures.", "reaction": "2 NH3(g) → NH2NH* + 1.5 H2(g)", "its_energy_eV": {"covered": {"rev-vdW-DF2": 0.86, "r²SCAN+rVV10": 0.83, "optB88-vdW": 0.89, "RPBE": 1.86, "range": "1.03 eV, 93% of their mean size (0.06 eV without RPBE)", "signs": "agree"}, "clean": {"rev-vdW-DF2": 0.34, "r²SCAN+rVV10": 0.27, "optB88-vdW": 0.41, "RPBE": 1.41}}, "rise_from_the_clean_face_eV": {"rev-vdW-DF2": 0.52, "r²SCAN+rVV10": 0.56, "optB88-vdW": 0.48, "RPBE": 0.45, "range": "0.11 eV, 22% of their mean size (0.08 eV without RPBE)", "signs": "agree"}, "in_rev-vdW-DF2": {"bonded": "N to 2 Ir; N to 1 Ir", "bonded_on_the_clean_face": "N to 2 Ir; N to 1 Ir", "bonds_to_the_slab_Å": {"N1–Ir(s)": [2.11, 2.11], "N3–Ir(s)": [2.14]}, "own_bonds_Å": {"N1–H2": 1.03, "N1–N3": 1.45, "N3–H4": 1.03, "N3–H5": 1.03}, "bader_charge_e": -0.18, "bader_charges_e": {"N1": -0.65, "H2": 0.36, "N3": -0.66, "H4": 0.38, "H5": 0.39}, "work_function_eV": {"the_layer_alone": 3.85, "with_it": 3.51}, "wavenumbers_cm-1": "206 256 357 401 505 670 734 873 1026 1186 1266 1526 3246 3299 3349", "to_the_nearest_spectators_Å": ["H5–H(l) 2.63", "H2–H(l) 3.13", "H2–H(l) 3.41"], "structure_Å": "N1 0.00 0.00 1.42; H2 -0.54 -0.31 2.23; N3 1.22 0.70 1.79; H4 1.00 1.57 2.30; H5 1.86 0.09 2.31; Ir(s) 0.43 -1.33 -0.17; Ir(s) -0.92 1.03 -0.18; Ir(s) 1.88 1.09 -0.21; H(l) 2.35 -2.49 2.48; H(l) -3.66 -0.28 2.41; H(l) -2.52 -3.08 2.44"}, "notes": ["Some of the clean face's values are from a cell of another width."], "run_times": ["a search for a fragment's layers with the learned potential PET-MAD (262 atoms): 4,219 s on 16 vCPUs (AMD EPYC).", "anneals by molecular dynamics, and relaxations with a learned potential, and not DFT (198 atoms): 129 s on one shared H100.", "relaxations with a learned potential, and not DFT, 2 runs (198 to 203 atoms): 1 to 2 s each on one shared H100.", "rev-vdW-DF2 relaxation of a slab in our DFT code, 8 runs (198 to 203 atoms): 288 to 956 s each on 16 vCPUs (AMD EPYC, Intel Xeon).", "a run of our DFT code that needed more memory, 2 runs (198 atoms): 354 to 375 s each on 16 vCPUs (AMD EPYC).", "rev-vdW-DF2 single point on a slab in our DFT code, with a search for lower electronic states, 3 runs (198 to 203 atoms): 757 to 1,034 s each on 32 vCPUs (AMD EPYC).", "a search for a fragment's poses with the learned potential PET-MAD (155 atoms): 310 s on 16 vCPUs (Intel Xeon).", "a search for a fragment's poses among spectators with the learned potential PET-MAD (203 atoms): 887 s on 16 vCPUs (Intel Xeon).", "r²SCAN+rVV10 single point on a slab in our DFT code, with a search for lower electronic states (198 atoms): 1,107 s on 16 vCPUs (AMD EPYC).", "optB88-vdW single point on a slab in our DFT code, with a search for lower electronic states (198 atoms): 340 s on 16 vCPUs (AMD EPYC).", "RPBE single point on a slab in our DFT code, with a search for lower electronic states (198 atoms): 311 s on 16 vCPUs (AMD EPYC).", "rev-vdW-DF2 single point on a slab in our DFT code, with a search for lower electronic states (198 atoms): 130 s on 16 vCPUs (AMD EPYC).", "rev-vdW-DF2 force constants of an adsorbate by finite differences in our DFT code (203 atoms): 1,805 s on 16 vCPUs (AMD EPYC).", "r²SCAN+rVV10 single point on a slab in our DFT code, with a search for lower electronic states (203 atoms): 534 s on 32 vCPUs (Intel Xeon).", "optB88-vdW single point on a slab in our DFT code, with a search for lower electronic states (203 atoms): 199 s on 32 vCPUs (AMD EPYC).", "RPBE single point on a slab in our DFT code, with a search for lower electronic states (203 atoms): 138 s on 32 vCPUs (Intel Xeon)."]}